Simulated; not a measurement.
{"formula": "GdAg3P2S8", "space_group": "C2/c", "property": "Mössbauer parameters", "of": {"nucleus": "155Gd"}, "method": {"name": "r²SCAN", "program": "dft", "known_error": "In our tests its isomer shifts missed 17 measured ones by 0.02 mm/s on average, of a range of 0.7."}, "notes": ["The parameters are for atoms at rest. Velocities are for the γ ray of 86.5 keV. The coupling is eQVzz, for the ground level's tabulated quadrupole moment Q of +1270 mb (Stone, IAEA, INDC(NDS)-0833, 2021).", "The isomer shift is against a source in SmPd₃, from the density at the nucleus by a straight line that is fitted to the measured shifts of 17 sites. Thirteen of those sites are in closely related silicides, and none is in an oxide. In our tests on three metals, Vzz was 0.4 to 1.6 times the measured one.", "Spin–orbit coupling is left out, which can move the gradients at and beside Gd. In our tests it moved some heavy elements' by next to nothing, and Bi's in Bi₂Se₃ by over half.", "The gradients are those of the magnetic state, whose order, uneven filling of the orbitals or slight distortion can give a site a gradient or an asymmetry that the structure's symmetry forbids.", "The remaining notes are on the crystal's structure and ground state.", "The gap in r²SCAN is typically 20 to 30% too narrow, by our tests.", "r²SCAN can choose the wrong magnetic order, or give one to a crystal that really has none."], "caution": "The crystal's structure or ground state is in some doubt; see the notes after the results.", "values": {"sites": {"Gd": {"isomer_shift_mm_per_s": 0.59, "quadrupole_coupling_mm_per_s": 4.07, "Vzz_1e21_V_per_m2": 9.25, "asymmetry": 0.68, "Vzz_axis": "along c"}}}, "structure": {"cell": {"a": 17.014, "b": 9.308, "c": 9.483, "beta": 123.32}, "sites": [["Ag", "4e", 0, 0.0694, 0.25], ["Ag", "8f", 0.1506, 0.1133, 0.773], ["Gd", "4e", 0, 0.4656, 0.25], ["P", "8f", 0.0986, 0.2563, 0.0677], ["S", "8f", 0.0415, 0.3209, 0.5788], ["S", "8f", 0.1252, 0.0524, 0.0219], ["S", "8f", 0.136, 0.261, 0.312], ["S", "8f", 0.1691, 0.4047, 0.0205]], "relaxed_in": "r²SCAN", "starting_structure": "a guess, made by putting other elements into another crystal's structure, and relaxing or resizing it with learned potentials"}, "ground_state": {"method": "r²SCAN", "program": "dft", "energy_above_hull_meV_per_atom": 0, "magnetic_order": "ferromagnetic", "kind_of_order_is_decided_in_this_method": false}, "notes_on_the_results": {"notes": ["No hyperfine field is given, since in our tests at Eu and Gd its contact part was 3 to 8 times the whole measured field.", "The remaining notes are on the crystal's structure and ground state.", "The magnetic order is undecided, since the lowest states are too close to rank with confidence."]}, "run_times": {"this_property": ["r²SCAN single point with electric field gradients (28 atoms, 4×4×4 k-mesh, spin-polarised): 74 s on 16 vCPUs (Intel Xeon)."]}}